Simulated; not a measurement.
{"formula": "WMo3Te6Se2", "space_group": "P-6m2", "property": "band gap under pressure", "method": {"name": "r²SCAN+rVV10, from cells of slightly less and more volume with the shape and atoms relaxed, at 0 K", "program": "dft", "known_error": "In our tests of r²SCAN on nine mostly stiff crystals without moments, the gap's dE/d ln V was on average 1.0 eV from the measured one and its dE/dP 7 meV per GPa, though a soft crystal's error per GPa can be many times that."}, "notes": ["Its molecules, chains or layers are only weakly bound to one another, so the modulus, and any slope per GPa, is rough.", "The slopes leave out spin–orbit coupling, which can change them.", "The remaining notes are on the crystal's structure and ground state.", "Without spin–orbit coupling, a narrow gap in r²SCAN+rVV10 of a compound of Sb, Te, Hg or Tl can be too wide as well as too narrow."], "caution": "Some of these results are doubtful; see the notes after them.", "structure": {"cell": {"a": 3.474, "c": 27.917}, "sites": [["W", "1a", 0, 0, 0], ["Mo", "1b", 0, 0, 0.5], ["Mo", "2h", "1/3", "2/3", 0.2434], ["Te", "2g", 0, 0, 0.1783], ["Te", "2g", 0, 0, 0.3086], ["Te", "2h", "1/3", "2/3", 0.4348], ["Se", "2h", "1/3", "2/3", 0.0576]], "relaxed_in": "r²SCAN+rVV10", "starting_structure": "a calculated one from the Alexandria database"}, "values": {"gap_slope_with_pressure_meV_per_GPa": null, "gap_slope_with_log_volume_eV": null, "least_direct_gap_slope_with_log_volume_eV": -0.88, "hydrostatic_bulk_modulus_GPa": 35.0}, "ground_state": {"method": "r²SCAN+rVV10", "program": "dft", "energy_above_hull_meV_per_atom": 27, "band_gap_eV": 0.51, "band_gap_with_spin_orbit_eV": 0.43, "magnetic_order": "none"}, "notes_on_the_results": {"notes": ["With 2% less and more volume (steps of 0.02 in ln V), and the shape and atoms relaxed, the pressure changes by +0.78 and −0.62 GPa, which is a bulk modulus of 35.0 GPa. Each 1% of volume changes a by 0.14% and c by 0.71%.", "The r²SCAN+rVV10 gap changes by −11 meV when squeezed and by −14 meV when stretched. Those make no single slope, as the top of the valence bands moves to another k-point when stretched. The squeezed side alone gives a dE/d ln V of 0.56 eV and the stretched side −0.71, and neither counts as a result.", "The least direct gap changes by +17 meV when squeezed and by −18 meV when stretched, so its dE/d ln V is −0.88 eV and its dE/dP is 25.2 meV per GPa.", "A slope of under 1 eV in the volume is within the method's error, so even its sign is unsure."]}, "run_times": {"this_property": ["r²SCAN+rVV10 relaxation in a fixed cell, 5 runs (12 atoms, 242 k-points): from 14 s (1 step) to 26 s (4 steps) on 16 vCPUs (AMD EPYC), summing to 1.7 min.", "r²SCAN+rVV10 single point with band energies, 2 runs (12 atoms, 162 k-points, bands at 32 k-points): 12 s each on 16 vCPUs (AMD EPYC).", "r²SCAN+rVV10 single point with band energies (12 atoms, 162 k-points, bands at 24 k-points): 28 s on 4 vCPUs (AMD EPYC).", "Together these used 36 vCPU-minutes."]}}